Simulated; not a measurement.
{"formula": "CaLaGe2", "space_group": "Amm2", "property": "Bader charges", "method": {"name": "r²SCAN, with Bader's analysis of the density", "program": "our DFT code", "known_error": "In our tests on over 100 crystals, our DFT code's and VASP's mean charges of an element differed by 0.01 e in the median, and by about 0.3 e at most, in perchlorates, where our DFT code's match a calculation with all the electrons."}, "notes": ["A Bader charge is not an oxidation state: in a salt it's usually smaller, and in an alloy it also counts how the atoms share the space.", "Our own script averages the atoms' charges, and gives any maximum of the density on a bond between two like atoms of a non-metal or metalloid to those atoms.", "Electrons between the atoms, as in an electride, count as an atom's unless the density has a maximum there."], "values": {"mean_charges_e": {"Ca": 1.33, "La": 1.28, "Ge": -1.31}, "mean_basin_volumes_Å3": {"Ca": 15.2, "La": 25.7, "Ge": 31.2}}, "structure": {"cell": {"a": 4.059, "b": 4.58, "c": 11.111}, "sites": [["Ca", "2a", 0, 0, 0], ["La", "2b", 0.5, 0, 0.2755], ["Ge", "2a", 0, 0, 0.7112], ["Ge", "2b", 0.5, 0, 0.5581]], "relaxed_in": "r²SCAN", "starting_structure": "a calculated one from the Alexandria database"}, "ground_state": {"method": "r²SCAN", "program": "our DFT code", "energy_above_hull_meV_per_atom": 44, "magnetic_order": "none"}, "run_times": {"this_property": ["Our DFT code, r²SCAN single point with Bader charges (4 atoms, 2,048 k-points, spin-polarised): 84 s on 16 vCPUs (AMD EPYC)."]}}